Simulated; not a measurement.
{"formula": "La2GeAt2", "space_group": "R-3m", "property": "refractive index and optical absorption", "method": {"name": "r²SCAN+rVV10 by independent particles, moved to HSE06's gap, without excitons, local fields, phonons or spin–orbit coupling", "program": "dft", "known_error": "In our test on PbTe, whose gap spin–orbit coupling nearly closes, this method falsely made it a solar cell of 28% efficiency."}, "notes": ["Local fields would lower the index and the absorption most for light polarised perpendicular to its layers. In our tests on four layered semiconductors, that index less the one within the layers was 0.2 to 0.6 too high, so a large birefringence may be half the real one, and a small one many times too small or of the wrong sign. If p, d or f levels of At form a band edge, spin–orbit coupling mixes them, which can brighten a weak or forbidden transition, though not one that parity forbids, and can shrink the spread between polarisations. r²SCAN+rVV10 misplaces the f levels of La, so the transitions from or to them are unreliable.", "The onsets share the error of HSE06's gap. We have no test against measurement on compounds of Po or At, and in our tests on 56 of Tl, Pb or Bi, HSE06 without spin–orbit coupling missed the measured gap by 0.5 eV on average, and was usually too wide.", "Coordinates of k are in the reciprocal axes of the conventional cell.", "The remaining notes are on the crystal's structure and ground state.", "Nearly all the compounds of At from which the hull is built are copies of like elements' compounds, so a missing competing phase is likelier than usual.", "Spin–orbit coupling, left out unless a result names it, is strong in At. In our r²SCAN tests it raised four astatides' formation energies by 0.2 eV per At atom, lowered KAtF₄'s by as much, and narrowed the astatides' gaps by up to 0.9 eV.", "The ground state's two gaps alone don't show whether spin–orbit coupling has inverted the bands.", "With spin–orbit coupling a gap in r²SCAN+rVV10 is usually too narrow, unless the bands are inverted, so it needn't be nearer the real one than the gap without."], "caution": "Some of these results are doubtful; see the notes after them.", "structure": {"cell": {"a": 4.492, "c": 33.33}, "sites": [["La", "6c", 0, 0, 0.3834], ["Ge", "3a", 0, 0, 0], ["At", "6c", 0, 0, 0.2177]], "relaxed_in": "r²SCAN+rVV10", "starting_structure": "a guess, made by putting other elements into another crystal's structure, with its cell estimated from like compounds, by learned potentials and a fit to DFT's volumes"}, "values": {"refractive_index_at_long_wavelengths": 3.4, "electronic_permittivity": 11.6, "refractive_index_at_589_nm": 2.75, "refractive_index_at_589_nm_by_polarisation": {"across c": 2.61, "along c": 3.01}, "birefringence_at_long_wavelengths": 0.675, "birefringence_at_589_nm": 0.401, "abbe_number": null, "onset_of_direct_absorption_at_1_per_μm_eV": 0.74, "onset_above_band_gap_eV": 0.07, "onset_of_direct_absorption_at_10_per_μm_eV": 0.8, "direct_absorption_at_589_nm_per_μm": 20, "efficiency_of_an_ideal_solar_cell_0.5_μm_thick_by_direct_absorption_percent": 21.1}, "ground_state": {"method": "r²SCAN+rVV10", "program": "dft", "energy_above_hull_meV_per_atom": 0, "magnetic_order": "none"}, "notes_on_the_results": {"notes": ["Spin–orbit coupling takes much of HSE06's gap, so this spectrum, which lacks it, may be far from the real one.", "Every transition is moved up by 0.16 eV, which makes the least direct gap 0.74 eV, as in HSE06. The band gap in HSE06 is 0.67 eV, and without phonons nothing is absorbed between the two.", "The transition across r²SCAN+rVV10's least direct gap, at the zone-boundary point k = (0.5, 0, 0.5), is weak: its Kane energy 2|p|²/m is 0.85 eV, as a mean over polarisations (1.3 across c and 0.00 along c). No transition at that point up to 3.0 eV higher has a mean Kane energy of 1 eV. But absorption is strong just above that gap, so the transition across the least direct gap doesn't describe the edge.", "Some polarisation reaches 1 per μm at 0.74 eV, and at 1.02 eV all of them do, a spread of 0.28 eV. By axis, it is first reached at 0.74 eV across c and 1.02 eV along c.", "Up to 8 eV, the mean ε₂, smoothed by 0.1 eV, has peaks of 9.8 at 0.9 eV, 5.8 at 1.8 eV, 8.2 at 4.9 eV and 10 at 6.0 eV.", "Light of 589 nm lies above the direct gap, so the index there is the real part of a complex one, which we haven't tested and which can change fast with the wavelength. The mean index rises by 0.0066 from 656 to 486 nm, for an Abbe number of 264.9, which doesn't count, since the crystal absorbs at or near those wavelengths.", "Sunlight (AM1.5G) offers 61.1 mA/cm² above the band gap of 0.67 eV, of which a film 500 nm thick on a mirror, with no reflection at its front, absorbs 58.3 by direct transitions. With only the radiative loss of a perfect absorber with that gap, a film's efficiency would be 21.1%.", "Spin–orbit coupling, which is left out, narrows the least direct gap by 0.10 eV, and may move the onsets by as much. A solar cell's efficiency could be far from this one.", "Spin–orbit coupling may invert these bands, which would make this spectrum's edge false.", "The remaining notes are on the crystal's structure and ground state.", "At its size, the gap in r²SCAN+rVV10 is typically 20 to 40% too narrow, by our tests, and can be under half the real one."]}, "run_times": {"this_property": ["HSE06 single point with band energies (5 atoms, 100 k-points, bands at 3 k-points): 41 s on 16 vCPUs (Intel Xeon).", "r²SCAN+rVV10 single point with independent-particle optics, 2 runs (5 atoms, 200 k-points): 40 s (1 k-point for the optics, 34 empty bands) and 4.5 min (58 empty bands, k·p interpolation between the k-points) on 4 vCPUs (Intel Xeon).", "Together these used 31 vCPU-minutes."]}}